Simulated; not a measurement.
{"formula": "Y2MnNiAl4", "space_group": "Amm2", "property": "Bader charges", "method": {"name": "r²SCAN, with Bader's analysis of the density", "program": "our DFT code", "known_error": "In our tests on over 100 crystals, our DFT code's and VASP's mean charges of an element differed by 0.01 e in the median, and by about 0.3 e at most, in perchlorates, where our DFT code's match a calculation with all the electrons."}, "notes": ["Sites are numbered by element in the order of the structure's list, and are given only where an element's atoms differ by 0.05 e or more.", "A Bader charge is not an oxidation state: in a salt it's usually smaller, and in an alloy it also counts how the atoms share the space.", "Our own script averages the atoms' charges, and gives any maximum of the density on a bond between two like atoms of a non-metal or metalloid to those atoms.", "Electrons between the atoms, as in an electride, count as an atom's unless the density has a maximum there.", "The remaining notes are on the crystal's structure and ground state.", "r²SCAN can give a metal moments that are too large, or that the real one lacks, and can choose the wrong order."], "caution": "The crystal's structure or ground state is in some doubt; see the notes after the results.", "values": {"mean_charges_e": {"Y": 1.55, "Mn": -1.63, "Ni": -2.54, "Al": 0.27}, "charges_of_unlike_sites_e": {"Al1": 0.16, "Al2": 0.37}, "mean_basin_volumes_Å3": {"Y": 16.2, "Mn": 23.3, "Ni": 25.1, "Al": 16.7}}, "structure": {"cell": {"a": 6.837, "b": 4.19, "c": 10.313}, "sites": [["Y", "2a", 0, 0, 0], ["Y", "2b", 0.5, 0, 0.1344], ["Mn", "2a", 0, 0, 0.2779], ["Ni", "2b", 0.5, 0, 0.8574], ["Al", "4c", 0.2042, 0, 0.7173], ["Al", "4c", 0.3121, 0, 0.4178]], "relaxed_in": "r²SCAN", "starting_structure": "a calculated one from the Open Quantum Materials Database"}, "ground_state": {"method": "r²SCAN", "program": "our DFT code", "energy_above_hull_meV_per_atom": 69, "magnetic_order": "antiferromagnetic"}, "notes_on_the_results": {"notes": ["The remaining notes are on the crystal's structure and ground state.", "Against the structure on which the magnetic orders were first compared, the lowest one's relaxation strains the crystal by up to 1.3% and shifts atoms by up to 0.05 Å."]}, "run_times": {"this_property": ["Our DFT code, r²SCAN single point with Bader charges (16 atoms, 288 k-points, spin-polarised): 59 s on 16 vCPUs (Intel Xeon)."]}}